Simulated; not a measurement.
{"material": "amorphous SiO₂/largely crystalline HfO₂ with an oxide layer of 50% La and 50% Nb", "family": "dipole layers between amorphous silica and largely crystalline hafnia", "design": {"dopant": "La", "codopant": "Nb", "share": 50}, "added_cations_1e14_per_cm2": {"La": 3.63, "Nb": 3.63}, "method": "Learned potentials made this structure. NEP89 quenched the two films, and PET-MAD relaxed them, and then, with every mass set to 25 u, melted the middle of the stack at 5000 K, held it at 3200 K for 4.5 ps, cooled it to 1400 K in 9 ps and then to 100 K, and relaxed it. r²SCAN at 500 eV (PAW, Γ point, dipole correction) then relaxed it for up to 12 steps, towards 0.12 eV/Å. Atoms tagged 0 stayed where the potentials put them, and those tagged 2 moved as one body. The undoped stacks' and crystalline oxides' values were calculated beforehand in the DFT code, with the same PAW files. A threshold shift is the vacuum step of a blank, which is the same stack with a layer of HfO₂, less this stack's.", "check_against_measurements": "This method missed its check: for six elements, differences between mean shifts were 0.32 V off, where 0.25 was allowed and predicting no change gives 0.44. That supports a large change's direction, and not its size. The other quantities are unchecked. No measured shift was compared for Nb.", "limits": "There is no silicon channel, gate metal or fixed charge, and the layer was put at the interface by hand. The potentials have no explicit long-range electrostatics. PET-MAD's energies favour large dipoles more than r²SCAN's do, so it probably exaggerates differences between layers. The slab's free faces can set its gap. The melt's height is fixed by an assumed volume for each oxide, which the added thickness mostly repeats.", "note": "This is one small glass. Its step scatters from glass to glass by 0.6 to 1.2 V, depending on the layer, so only the mean of many is a prediction. A state's shares are as the DFT code divides it among the atoms, and another division would give other shares.", "zero_of_the_shifts": "The blank only adds HfO₂ to HfO₂, which should shift nothing, yet its vacuum step lies 0.26 ± 0.05 V from that of the stack with no layer, for an unknown cause. So the zero of these shifts is unsure by about that much, and those from the blank were mostly more negative than the measured ones.", "threshold_shift_of_all_cells_V": {"mean": -0.347, "standard_error": 0.067, "cells": 127, "mean_from_the_stack_with_no_layer": -0.077}, "r2SCAN": {"vacuum_step_hafnia_less_silica_eV": -0.582, "slab_gap_eV": 3.385, "highest_filled_state_shares": {"O": 0.95, "Si": 0.0, "Hf": 0.05, "La": 0.0, "Nb": 0.0}, "lowest_empty_state_shares": {"O": 0.33, "Si": 0.0, "Hf": 0.07, "La": 0.0, "Nb": 0.6}, "threshold_shift_V": -0.962, "largest_force_left_eV_per_angstrom": 0.105, "dopants": {"La": {"effective_coordination_number": 5.13, "oxygen_bond_angstrom": 2.422, "share_of_its_oxygens_on_Si": 0.57, "share_of_its_oxygens_on_Hf": 0.38}, "Nb": {"effective_coordination_number": 5.43, "oxygen_bond_angstrom": 1.97, "share_of_its_oxygens_on_Si": 0.1, "share_of_its_oxygens_on_Hf": 0.8}}, "Si_O_Si_bridges": 43, "oxygens_on_one_Si": 10, "O_O_bonds": 0}, "structure_from_the_learned_potentials": {"cell_angstrom": [10.5, 10.5, 30.0], "elements": "O Si Si Si O O O Si O O O O O O O Si O O Si Si O O Si O O Si O O Si O Si O Si O Si O O O Si O O O O O Si Si O O O Si O O O O Si O O Si O O O O O Si O Si O Si Si Si O O O O O Hf O Hf O O Hf Hf Hf Hf Hf O O O Hf O O O O Hf O Hf O O O O O O O O O O O O O Hf O Hf Hf O Hf Hf O O O O Hf Hf O O O Hf O O Hf O Hf Hf Hf O O O Hf O O O O Hf O O O O O O La La O O Nb O O La Nb O O O La O Nb O O O O Nb", "tags": "111010100110101011000100100011101000011111101111011010101000010100111010111121111111212121222221221212221222122122211111211122211122221122122121111111111111111111111111", "positions_angstrom": [[7.51, 8.167, 15.496], [7.121, 9.463, 10.664], [1.815, 9.045, 12.003], [6.634, 8.382, 7.695], [5.823, 9.942, 11.538], [3.826, 2.789, 9.01], [8.318, 0.033, 10.622], [9.465, 2.589, 8.462], [0.504, 2.255, 7.998], [7.767, 8.335, 11.676], [1.082, 8.25, 10.768], [0.215, 10.23, 7.956], [4.315, 9.671, 13.969], [9.564, 5.928, 6.275], [6.886, 2.053, 11.26], [0.152, 10.073, 6.32], [9.738, 7.242, 13.919], [5.422, 4.067, 11.522], [8.408, 1.641, 6.026], [4.251, 2.934, 7.47], [5.741, 6.997, 7.696], [2.317, 9.89, 15.711], [5.97, 5.375, 7.617], [7.142, 5.053, 6.554], [5.563, 7.739, 12.922], [5.689, 0.572, 6.288], [8.088, 7.968, 7.151], [10.138, 7.206, 8.585], [8.409, 1.56, 11.172], [3.406, 9.118, 11.589], [5.481, 5.15, 10.337], [8.391, 1.663, 7.66], [3.008, 2.279, 10.298], [6.766, 9.087, 9.137], [2.854, 0.858, 6.333], [1.548, 0.157, 5.661], [4.211, 0.313, 5.618], [1.734, 1.238, 10.09], [0.306, 6.971, 10.079], [6.174, 6.506, 10.822], [3.941, 5.433, 9.93], [7.668, 0.334, 14.733], [2.282, 3.569, 10.993], [4.683, 4.481, 7.17], [9.492, 6.101, 12.769], [4.771, 9.115, 12.475], [7.815, 5.966, 12.85], [9.29, 2.383, 10.066], [3.076, 2.492, 6.408], [5.472, 2.487, 11.877], [1.384, 5.778, 9.907], [6.43, 4.784, 9.053], [0.016, 4.902, 13.043], [9.149, 4.119, 8.066], [6.842, 7.056, 12.163], [2.651, 0.53, 7.944], [0.889, 10.294, 12.399], [9.586, 7.378, 7.052], [9.504, 0.503, 5.627], [8.792, 3.213, 5.627], [6.974, 1.133, 5.437], [4.187, 1.71, 11.235], [6.045, 9.573, 6.782], [3.027, 8.872, 14.709], [5.433, 1.809, 7.324], [8.686, 4.574, 6.572], [9.14, 1.544, 12.593], [4.02, 2.46, 14.411], [2.591, 5.21, 10.828], [1.196, 0.878, 8.577], [5.339, 2.266, 13.463], [10.424, 8.464, 6.155], [7.979, 2.457, 20.826], [1.993, 8.308, 13.514], [6.808, 3.071, 18.712], [8.658, 6.629, 19.574], [10.123, 1.357, 22.748], [3.297, 4.118, 20.527], [5.074, 7.891, 20.831], [1.649, 5.25, 20.175], [10.294, 4.381, 16.691], [10.471, 4.085, 20.44], [10.18, 9.466, 19.889], [6.209, 9.536, 20.386], [6.623, 5.136, 24.136], [1.682, 2.666, 20.921], [4.875, 9.088, 24.501], [4.93, 2.837, 20.995], [4.875, 7.72, 23.03], [4.904, 5.306, 20.384], [3.119, 3.886, 22.551], [6.623, 6.604, 22.742], [10.127, 3.885, 22.554], [10.123, 5.135, 24.139], [3.121, 1.356, 22.745], [3.628, 3.387, 16.964], [4.87, 3.839, 24.501], [1.376, 9.085, 24.502], [8.849, 3.094, 17.427], [10.122, 6.604, 22.746], [9.849, 3.33, 15.06], [1.375, 3.838, 24.513], [1.372, 1.028, 24.563], [8.373, 1.031, 24.562], [8.57, 4.969, 20.731], [8.37, 6.283, 24.56], [6.63, 3.884, 22.553], [4.874, 1.029, 24.555], [6.898, 5.793, 18.884], [4.874, 2.47, 23.03], [6.631, 9.133, 22.547], [8.536, 1.838, 15.723], [1.372, 7.72, 23.028], [1.372, 6.281, 24.56], [8.374, 7.722, 23.028], [1.242, 6.767, 18.499], [6.926, 3.216, 15.679], [0.13, 7.468, 20.087], [8.93, 7.811, 17.941], [1.286, 10.357, 20.492], [10.123, 10.382, 24.134], [2.776, 1.021, 19.897], [3.216, 6.733, 18.466], [5.145, 4.712, 17.247], [3.125, 6.605, 22.746], [6.626, 10.385, 24.132], [10.125, 9.134, 22.546], [8.145, 8.013, 20.834], [6.616, 4.07, 20.491], [10.158, 5.242, 18.684], [1.372, 2.472, 23.037], [8.375, 2.474, 23.035], [3.122, 10.381, 24.132], [8.378, 3.839, 24.512], [10.195, 8.935, 15.831], [10.108, 2.462, 19.43], [3.122, 5.134, 24.137], [6.627, 1.356, 22.743], [6.015, 8.649, 18.534], [4.875, 6.282, 24.563], [8.377, 9.088, 24.504], [5.07, 6.901, 19.096], [3.122, 9.133, 22.546], [3.375, 2.925, 18.905], [3.53, 7.537, 15.415], [9.704, 6.561, 11.195], [2.671, 1.947, 13.736], [2.154, 0.814, 17.994], [6.162, 9.928, 16.236], [9.452, 9.689, 13.635], [4.319, 1.801, 15.913], [8.397, 5.498, 16.452], [7.009, 4.276, 17.132], [10.401, 0.895, 15.618], [8.128, 10.473, 19.995], [2.259, 5.868, 14.478], [9.093, 7.466, 16.102], [1.766, 4.025, 16.718], [4.594, 0.16, 20.111], [7.561, 0.902, 17.359], [0.66, 2.603, 13.081], [3.771, 4.023, 14.884], [8.432, 1.674, 19.058], [9.934, 0.254, 18.279], [0.49, 6.353, 16.496], [1.018, 8.781, 18.169], [2.725, 5.806, 12.286], [0.884, 10.355, 16.95]]}, "structure_after_r2SCAN": {"cell_angstrom": [10.5, 10.5, 30.0], "elements": "O Si Si Si O O O Si O O O O O O O Si O O Si Si O O Si O O Si O O Si O Si O Si O Si O O O Si O O O O O Si Si O O O Si O O O O Si O O Si O O O O O Si O Si O Si Si Si O O O O O Hf O Hf O O Hf Hf Hf Hf Hf O O O Hf O O O O Hf O Hf O O O O O O O O O O O O O Hf O Hf Hf O Hf Hf O O O O Hf Hf O O O Hf O O Hf O Hf Hf Hf O O O Hf O O O O Hf O O O O O O La La O O Nb O O La Nb O O O La O Nb O O O O Nb", "tags": "111010100110101011000100100011101000011111101111011010101000010100111010111121111111212121222221221212221222122122211111211122211122221122122121111111111111111111111111", "positions_angstrom": [[7.495, 8.193, 15.248], [7.096, 9.457, 10.666], [1.76, 9.064, 11.931], [6.634, 8.382, 7.695], [5.784, 9.944, 11.497], [3.826, 2.789, 9.01], [8.306, 0.021, 10.692], [9.465, 2.589, 8.462], [0.504, 2.255, 7.998], [7.713, 8.316, 11.672], [1.052, 8.21, 10.733], [0.215, 10.23, 7.956], [4.256, 9.711, 13.881], [9.564, 5.928, 6.275], [6.855, 2.072, 11.152], [0.152, 10.073, 6.32], [9.707, 7.24, 13.776], [5.362, 4.057, 11.483], [8.408, 1.641, 6.026], [4.251, 2.934, 7.47], [5.741, 6.997, 7.696], [2.229, 9.981, 15.572], [5.97, 5.375, 7.617], [7.142, 5.053, 6.554], [5.488, 7.746, 12.883], [5.689, 0.572, 6.288], [8.088, 7.968, 7.151], [10.138, 7.206, 8.585], [8.374, 1.578, 11.161], [3.351, 9.147, 11.507], [5.443, 5.149, 10.309], [8.391, 1.663, 7.66], [3.004, 2.272, 10.286], [6.766, 9.087, 9.137], [2.854, 0.858, 6.333], [1.548, 0.157, 5.661], [4.211, 0.313, 5.618], [1.724, 1.246, 10.083], [0.278, 6.939, 10.058], [6.11, 6.512, 10.804], [3.916, 5.431, 9.859], [7.528, 0.357, 14.507], [2.303, 3.572, 10.982], [4.683, 4.481, 7.17], [9.439, 6.083, 12.665], [4.707, 9.123, 12.405], [7.759, 5.935, 12.797], [9.297, 2.361, 10.062], [3.076, 2.492, 6.408], [5.447, 2.472, 11.803], [1.34, 5.735, 9.885], [6.43, 4.784, 9.053], [0.001, 4.91, 12.894], [9.149, 4.119, 8.066], [6.777, 7.043, 12.154], [2.651, 0.53, 7.944], [0.799, 10.3, 12.28], [9.586, 7.378, 7.052], [9.504, 0.503, 5.627], [8.792, 3.213, 5.627], [6.974, 1.133, 5.437], [4.189, 1.655, 11.17], [6.045, 9.573, 6.782], [2.955, 8.939, 14.626], [5.433, 1.809, 7.324], [8.686, 4.574, 6.572], [9.048, 1.636, 12.608], [3.956, 2.401, 14.275], [2.582, 5.215, 10.783], [1.196, 0.878, 8.577], [5.313, 2.23, 13.378], [10.424, 8.464, 6.155], [8.037, 2.522, 20.552], [1.949, 8.344, 13.435], [6.717, 3.077, 18.465], [8.603, 6.629, 19.362], [10.071, 1.365, 22.482], [3.236, 4.14, 20.278], [5.045, 7.875, 20.565], [1.553, 5.225, 19.942], [10.237, 4.383, 16.518], [10.376, 4.056, 20.186], [10.037, 9.435, 19.788], [6.108, 9.564, 20.125], [6.571, 5.144, 23.87], [1.592, 2.667, 20.672], [4.822, 9.096, 24.235], [4.884, 2.854, 20.737], [4.822, 7.728, 22.764], [4.843, 5.309, 20.108], [3.067, 3.894, 22.284], [6.571, 6.612, 22.476], [10.074, 3.893, 22.287], [10.07, 5.142, 23.873], [3.069, 1.364, 22.479], [3.574, 3.397, 16.794], [4.818, 3.847, 24.235], [1.324, 9.093, 24.236], [8.714, 3.139, 17.151], [10.07, 6.612, 22.48], [9.846, 3.357, 14.872], [1.323, 3.846, 24.247], [1.32, 1.035, 24.297], [8.321, 1.039, 24.296], [8.491, 5.016, 20.533], [8.317, 6.291, 24.294], [6.578, 3.891, 22.287], [4.822, 1.037, 24.289], [6.857, 5.804, 18.63], [4.822, 2.478, 22.763], [6.578, 9.141, 22.281], [8.408, 1.909, 15.416], [1.32, 7.727, 22.761], [1.32, 6.289, 24.294], [8.322, 7.73, 22.762], [1.17, 6.78, 18.3], [6.816, 3.314, 15.414], [0.077, 7.462, 19.899], [8.865, 7.829, 17.735], [1.169, 10.35, 20.31], [10.071, 10.39, 23.867], [2.653, 1.011, 19.709], [3.136, 6.748, 18.284], [5.052, 4.768, 17.053], [3.073, 6.613, 22.48], [6.573, 10.393, 23.866], [10.073, 9.142, 22.28], [8.169, 8.095, 20.58], [6.553, 4.077, 20.232], [10.055, 5.274, 18.472], [1.32, 2.48, 22.771], [8.323, 2.482, 22.768], [3.07, 10.389, 23.866], [8.326, 3.847, 24.245], [10.17, 8.925, 15.649], [10.099, 2.524, 19.013], [3.07, 5.142, 23.871], [6.575, 1.364, 22.476], [5.93, 8.676, 18.267], [4.823, 6.29, 24.297], [8.324, 9.096, 24.237], [5.012, 6.903, 18.821], [3.07, 9.141, 22.279], [3.302, 2.904, 18.695], [3.48, 7.625, 15.355], [9.607, 6.546, 11.095], [2.645, 1.842, 13.572], [1.986, 0.839, 17.833], [6.085, 9.935, 16.053], [9.347, 9.688, 13.512], [4.262, 1.783, 15.784], [8.347, 5.519, 16.218], [6.932, 4.318, 16.907], [10.22, 0.896, 15.486], [7.966, 10.537, 19.783], [2.243, 5.919, 14.406], [9.045, 7.457, 15.909], [1.734, 4.12, 16.575], [4.49, 0.16, 19.867], [7.512, 0.952, 17.085], [0.648, 2.615, 12.959], [3.657, 3.969, 14.696], [8.406, 1.675, 18.775], [9.796, 0.214, 18.153], [0.419, 6.359, 16.288], [0.941, 8.777, 17.972], [2.74, 5.857, 12.214], [0.745, 10.344, 16.799]]}, "run_times": ["melt and quench of 2 cells with the learned potential PET-MAD, 64 runs (168 atoms): 2,417 to 5,120 s each on 4 vCPUs (AMD EPYC, Intel Xeon).", "r²SCAN relaxation, 127 runs (168 atoms): 125 to 1,059 s each on 16 vCPUs (AMD EPYC, Intel Xeon).", "HSE06 single point, 4 runs (168 atoms): 414 to 1,059 s each on 16 vCPUs (AMD EPYC, Intel Xeon)."]}